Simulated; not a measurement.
{"formula": "La2Rh4Ge3Sb", "space_group": "P-4m2", "property": "Mössbauer parameters", "of": {"nucleus": "121Sb"}, "method": {"name": "r²SCAN", "program": "dft", "known_error": "In our tests its isomer shifts missed 16 measured ones by 0.5 mm/s on average, and its quadrupole couplings missed 83 measured ones of various elements, three of them Sb's, by 10% in the median."}, "notes": ["The parameters are for atoms at rest. Velocities are for the γ ray of 37.13 keV. The coupling is eQVzz, for the ground level's tabulated quadrupole moment Q of −543 mb (Stone, IAEA, INDC(NDS)-0833, 2021).", "The isomer shift is against InSb, from the density at the nucleus by a straight line that is fitted to the measured shifts of 16 sites. In our tests that line put InSb itself at +0.47 mm/s, and not at zero. How well it ranks similar crystals hasn't been tested.", "Spin–orbit coupling is left out, which can move the gradients at and beside Sb. In our tests it moved some heavy elements' by next to nothing, and Bi's in Bi₂Se₃ by over half."], "structure": {"cell": {"a": 4.355, "c": 10.202}, "sites": [["La", "2g", 0, 0.5, 0.2485], ["Rh", "1a", 0, 0, 0], ["Rh", "1b", 0.5, 0.5, 0], ["Rh", "2g", 0, 0.5, 0.634], ["Ge", "1c", 0.5, 0.5, 0.5], ["Ge", "2g", 0, 0.5, 0.8761], ["Sb", "1d", 0, 0, 0.5]], "relaxed_in": "r²SCAN", "starting_structure": "a calculated one from the Alexandria database"}, "values": {"sites": {"Sb": {"isomer_shift_mm_per_s": 1.75, "quadrupole_coupling_mm_per_s": 7.36, "Vzz_1e21_V_per_m2": -16.8, "asymmetry": 0, "Vzz_axis": "along c"}}}, "ground_state": {"method": "r²SCAN", "program": "dft", "energy_above_hull_meV_per_atom": 57, "magnetic_order": "none"}, "notes_on_the_results": {"notes": ["By Löwdin's projections, Sb's valence shell holds 1.46 s and 3.27 p electrons, of which the p orbital along the axis of Vzz holds 1.21 electrons, and the two across it 1.03 each on average. These counts move charge from anions to cations, so they compare only between sites with like neighbours, and to about 0.03 electron. In our tests an imbalance of under 0.2 electron followed the gradient poorly. In a few test crystals an s electron was worth about −19 mm/s of shift, and a p electron +1."]}, "run_times": {"this_property": ["r²SCAN single point with electric field gradients (10 atoms, 2,028 k-points): 27 s on 16 vCPUs (AMD EPYC).", "r²SCAN single point with electric field gradients (10 atoms, 968 k-points): 56 s on 4 vCPUs (AMD EPYC).", "r²SCAN single point (10 atoms, 486 k-points): 45 s on 4 vCPUs (AMD EPYC).", "Together these used 14 vCPU-minutes."]}}